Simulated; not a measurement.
{"formula": "La2NiPt3Si4", "space_group": "P-4m2", "property": "electric field gradients and quadrupole couplings", "method": {"name": "r²SCAN", "program": "our DFT code", "known_error": "These runs use's own PAW data, which differ from the ground state's."}, "notes": ["The gradients are for atoms at rest. Vzz is the tensor's principal value of largest size. A coupling is the size of eQVzz/h, for the isotope's tabulated quadrupole moment Q (Stone, IAEA, INDC(NDS)-0833, 2021). A site's number counts its element's sites in the structure's order.", "Spin–orbit coupling is left out, which can move the gradients at and beside Pt. In our tests it moved some heavy elements' by next to nothing, and Bi's in Bi₂Se₃ by over half."], "caution": "Some of these results are doubtful; see the notes after them.", "structure": {"cell": {"a": 4.258, "c": 9.852}, "sites": [["La", "2g", 0, 0.5, 0.2507], ["Ni", "1a", 0, 0, 0], ["Pt", "1b", 0.5, 0.5, 0], ["Pt", "2g", 0, 0.5, 0.6227], ["Si", "1c", 0.5, 0.5, 0.5], ["Si", "1d", 0, 0, 0.5], ["Si", "2g", 0, 0.5, 0.8775]], "relaxed_in": "r²SCAN", "starting_structure": "a calculated one from the Alexandria database"}, "values": {"sites": {"La": {"Vzz_1e21_V_per_m2": 5.1, "asymmetry": 0.33, "isotope": "139La", "quadrupole_coupling_size_MHz": 25.4, "highest_NQR_line_MHz": 5.38}, "Ni": {"Vzz_1e21_V_per_m2": 0.08, "asymmetry": 0.0, "isotope": "61Ni", "quadrupole_coupling_size_MHz": 0.326, "highest_NQR_line_MHz": 0.163}, "Pt1": {"Vzz_1e21_V_per_m2": -1.3, "asymmetry": 0.0, "Vzz_axis": "along c"}, "Pt2": {"Vzz_1e21_V_per_m2": 2.89, "asymmetry": 0.32, "Vzz_axis": "along c (towards a neighbouring Si)"}, "Si1": {"Vzz_1e21_V_per_m2": -3.05, "asymmetry": 0.0}, "Si2": {"Vzz_1e21_V_per_m2": -3.15, "asymmetry": 0.0}, "Si3": {"Vzz_1e21_V_per_m2": 0.53, "asymmetry": 0.45}}}, "ground_state": {"method": "r²SCAN", "program": "our DFT code", "energy_above_hull_meV_per_atom": 0, "magnetic_order": "none"}, "notes_on_the_results": {"notes": ["At Pt2, a coarser mesh of k-points changes the gradient by 9%.", "By Löwdin's projections in our DFT code, Pt1's d orbitals hold 8.96 electrons, and dxy + dx²−y² − (dxz + dyz)/2 − dz² is −0.03, with z along the axis of Vzz; Pt2's d orbitals hold 8.90 electrons, and dxy + dx²−y² − (dxz + dyz)/2 − dz² is −0.06, with z along the axis of Vzz. These counts move charge from anions to cations, so they compare only between sites with like neighbours, and to about 0.03 electron. A positive imbalance makes Vzz more positive, but uneven p orbitals, which aren't counted, often outweigh it.", "The gradient at Pt1 and Pt2 is what is left of large parts that cancel.", "The gradient at Ni is less sure than the known error says. In our repeats of gradients over 0.3 × 10²¹ V/m² that passed our other checks, our DFT code's and VASP's sizes differed by over a quarter at 17 of 48 sites of Ni, against 4% of the sites of most other elements.", "At La, Ni, Si1, Si2 and Si3, a coarser mesh of k-points may change the gradient by up to a quarter, or by 0.04 × 10²¹ V/m² where it is small.", "We haven't compared a gradient at Pt1 and Pt2 with measurement, so the known error doesn't cover it."]}, "run_times": {"this_property": ["Our DFT code, r²SCAN single point with electric field gradients (10 atoms, 2,250 k-points): 84 s on 4 vCPUs (Intel Xeon).", "Our DFT code, r²SCAN single point with electric field gradients on a coarser k-mesh as a check (10 atoms, 1,024 k-points): 97 s on 4 vCPUs (Intel Xeon).", "Our DFT code, r²SCAN single point (10 atoms, 486 k-points): 35 s on 4 vCPUs (AMD EPYC).", "Together these used 14 vCPU-minutes."]}}